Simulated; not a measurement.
{"formula": "Mg4Pt3", "space_group": "R-3m", "property": "Bader charges", "method": {"name": "r²SCAN, with Bader's analysis of the density", "program": "our DFT code", "known_error": "In our tests on over 100 crystals, our DFT code's and VASP's mean charges of an element differed by 0.01 e in the median, and by about 0.3 e at most, in perchlorates, where our DFT code's match a calculation with all the electrons."}, "notes": ["Sites are numbered by element in the order of the structure's list, and are given only where an element's atoms differ by 0.05 e or more.", "A Bader charge is not an oxidation state: in a salt it's usually smaller, and in an alloy it also counts how the atoms share the space.", "Our own script averages the atoms' charges, and gives any maximum of the density on a bond between two like atoms of a non-metal or metalloid to those atoms.", "Electrons between the atoms, as in an electride, count as an atom's unless the density has a maximum there.", "The values leave out spin–orbit coupling."], "structure": {"cell": {"a": 4.449, "c": 21.298}, "sites": [["Mg", "6c", 0, 0, 0.1284], ["Mg", "6c", 0, 0, 0.3814], ["Pt", "3a", 0, 0, 0], ["Pt", "6c", 0, 0, 0.2538]], "relaxed_in": "r²SCAN", "starting_structure": "a calculated one from the Alexandria database"}, "values": {"mean_charges_e": {"Mg": 1.59, "Pt": -2.12}, "charges_of_unlike_sites_e": {"Pt1": -1.57, "Pt2": -2.39}, "mean_basin_volumes_Å3": {"Mg": 5.9, "Pt": 32.6}}, "ground_state": {"method": "r²SCAN", "program": "our DFT code", "energy_above_hull_meV_per_atom": 41, "magnetic_order": "none"}, "run_times": {"this_property": ["Our DFT code, r²SCAN single point with Bader charges (7 atoms, 864 k-points): 15 s on 4 vCPUs (AMD EPYC)."]}}